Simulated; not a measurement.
{"formula": "UMn2Ge2", "space_group": "I4/mmm", "property": "plasma frequency and Fermi velocity", "method": {"name": "r²SCAN", "program": "The DFT code and BoltzTraP2 26.3.1", "known_error": "In our tests on 28 metals, its plasma frequencies missed the measured ones by 13% in the median and were mostly too high, most of all in the magnets Fe and FeSn, at 1.7 and 2.6 times the measured."}, "notes": ["BoltzTraP2 interpolated the bands from 204 irreducible k-points. The sums over the Fermi surface are at 300 K, without spin–orbit coupling. The plasma frequency is Drude's, unscreened. All electrons are taken to have one mean free path λ, which isn't calculated. Correlations that make electrons heavier are left out.", "In reality an actinide's 5f bands are much changed by spin–orbit coupling and by correlation, which are left out, so these figures are only a rough guide wherever those bands reach the Fermi level.", "These are the figures of the magnetic order that is given, and can change much with that order.", "The remaining notes are on the crystal's structure and ground state.", "A partly filled 5f shell has several states in r²SCAN, and a calculation can end in one that is up to 0.1 eV per atom above the lowest, with another gap and another ranking of the magnetic orders. In our tests, r²SCAN's volumes for metals with moments on uranium ran from 4% too small to 7% too large.", "DFT can miss strong correlation in the 5f bands of uranium, so the real states at the Fermi level may be quite different.", "r²SCAN can give a metal moments that are too large, or that the real one lacks, and can choose the wrong order.", "r²SCAN's large moments on Mn made several metals' volumes over 5% too large in our tests."], "caution": "The crystal's structure or ground state is in some doubt; see the notes after the results.", "values": {"plasma_frequency_eV": 1.92, "rms_fermi_velocity_1e5_m_per_s": 1.95, "resistivity_times_mean_free_path_1e-16_ohm_m2": 30.2, "lowest_plasma_frequency_eV": 1.8, "highest_plasma_frequency_eV": 2.14, "resistivity_times_mean_free_path_along_best_axis_1e-16_ohm_m2": 25.3, "resistivity_times_mean_free_path_along_worst_axis_1e-16_ohm_m2": 33.4}, "structure": {"cell": {"a": 4.073, "c": 11.005}, "sites": [["U", "2a", 0, 0, 0], ["Mn", "4d", 0, 0.5, 0.25], ["Ge", "4e", 0, 0, 0.3841]], "relaxed_in": "r²SCAN", "starting_structure": "a measured one from the Crystallography Open Database"}, "ground_state": {"method": "r²SCAN", "program": "dft", "energy_above_hull_meV_per_atom": 0, "magnetic_order": "antiferromagnetic"}, "notes_on_the_results": {"notes": ["The plasma frequency is 1.80 eV in the ab plane and 2.14 along c, with a root mean square of 1.92. On their own k-mesh, these sums have 0.67 states per eV and atom at the Fermi level.", "The resistivity times λ is 33.4 × 10⁻¹⁶ Ω m² in the ab plane and 25.3 along c, with a harmonic mean of 30.2.", "The remaining notes are on the crystal's structure and ground state.", "Its volume ends 7% larger than in the measured structure from which it began, which is beyond the usual error.", "The ground state's moments on uranium are the spins alone, without the orbital moments that spin–orbit coupling brings. The real moments on uranium, and their order, may be quite different, and in many such metals they vanish.", "In its magnetic order, a distortion strains the crystal by up to 2.0% and shifts atoms by up to 0.06 Å, which is averaged out in the structure that is given."]}, "run_times": {"this_property": ["r²SCAN single point with band energies, 3 runs (10 atoms, 576 k-points, spin-polarised): from 71 s (bands at 82 k-points) to 76 s (bands at 204 k-points) on 16 vCPUs (AMD EPYC), summing to 3.7 min.", "BoltzTraP2, band interpolation and Boltzmann transport, 2 runs (10 atoms, 14 bands): 5 s (82 irreducible k-points) and 5 s (204 irreducible k-points) on 4 vCPUs (AMD EPYC).", "Together these used 60 vCPU-minutes."]}}